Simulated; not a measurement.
{"material": "amorphous Si₇₁Li₂₉ oxide", "family": "silicate glasses and oxynitrides", "design": {"base": "Si", "second": "Li", "second_percent": 29, "third": null, "third_percent": 0, "fourth": null, "fourth_percent": 0, "nitrogen": 0}, "nominal_atomic_percent": {"Li": 11.31, "O": 61.01, "Si": 27.68}, "method": "One cell of this glass, which learned potentials quenched from the melt and DFT then relaxed. One cell's values scatter about the glass's. Springs kept the hot anions from pairing. So fast a quench leaves more disorder than a real glass has, and the composition may really crystallise or unmix. VASP then calculated the cells in r²SCAN+rVV10 at one k-point, without spin. A cell counts as relaxed if no force is over 0.15 eV/Å. A learned potential proposes how the ions follow a strain or a field, and directions in which it slides are pinned. That can leave one cell's modulus a fifth too high. The moduli are Voigt's averages, an upper bound. Neighbours are counted within 1.32 times the cation's usual distance to its three nearest anions, and their means are over the cations. The mean bond length averages each kind of bond's median. The formation energy is from the elements' crystals and molecules, whose runs had their own cutoff and k-meshes, with no correction. The electrons' responses are plain r²SCAN's. The spectrum is of independent electrons on a finer mesh, with the empty bands raised by HSE06's shift. Tauc's line is fitted where α is 30,000 to 200,000 per cm, and no gap is given where it ends well below the cells' lowest transitions. The index is at 633 nm, from ε∞ in a finite field, with that spectrum's dispersion.", "check_against_measurements": {"summary": "Against measurements on dense films and bulk glasses of oxides and oxynitrides, this method's mean error, and its root-mean-square error in a change, were: density 1% low and 5% (45 cases); Young's modulus 18% low and 21% (29 cases); index 1% high and 3% (34 cases); dielectric constant κ 3% low and 37% (76 cases); Tauc gap 13% low and 23% (31 cases, and 1 with no value). Over amorphous materials of all sorts, they were 1% high and 2% for 50 bond lengths, and 1% high and 13% for 53 coordination numbers. No formation energy or thermal conductivity was compared.", "properties": {"density": {"bar": "met", "least_change_taken_as_resolved": "12%"}, "Young's modulus": {"bar": "missed, with an error in a change of 21% (23% among films), against a bar of 11% and 64% for predicting no change", "least_change_taken_as_resolved": "26%"}, "refractive index": {"bar": "missed, with an error in a change of 4.1% among films, against a bar of 3.5% and 19% for predicting no change", "least_change_taken_as_resolved": "7%"}, "dielectric constant κ": {"bar": "missed, with an error in a change of 37% (45% among films), against a bar of 15% and 90% for predicting no change", "least_change_taken_as_resolved": "57%"}, "Tauc gap": {"bar": "missed, with an error in a change of 23%, against a bar of 9% and 39% for predicting no change", "least_change_taken_as_resolved": "26%"}, "mean bond length": {"bar": "missed, with an error in a change of 2.7% among films, against a bar of 2% and 22% for predicting no change", "least_change_taken_as_resolved": "4%"}, "mean coordination number": {"bar": "missed, with an error in a change of 13% (15% among films), against a bar of 10% and 69% for predicting no change", "least_change_taken_as_resolved": "17%"}}}, "atoms_in_the_cell": {"Li": 10, "O": 59, "Si": 27}, "density_g_per_cm3": 2.532, "youngs_modulus_gpa": 72.336, "mean_coordination": 3.946, "mean_bond_length_angstrom": 1.713, "formation_energy_ev_per_atom": -2.869, "static_dielectric_constant": 5.59, "refractive_index": 1.552, "tauc_gap_ev": 6.919, "bulk_modulus_gpa": 43.483, "shear_modulus_gpa": 29.579, "electronic_dielectric_constant": 2.38, "hse06_gap_between_levels_at_gamma_ev": 5.94, "failures": [], "structure_from_the_learned_potential": {"cubic_cell_side_angstrom": 10.556, "positions_angstrom": {"Li": [[4.591, 2.665, 3.801], [0.34, 7.239, 0.733], [2.515, 8.058, 1.417], [7.09, 10.468, 8.512], [5.803, 6.137, 2.337], [5.88, 1.659, 6.309], [8.44, 6.314, 3.019], [3.382, 5.468, 2.197], [8.177, 2.832, 1.061], [2.313, 9.027, 4.938]], "O": [[0.545, 0.329, 7.966], [2.657, 9.334, 8.732], [1.016, 3.44, 3.411], [8.835, 7.91, 6.953], [5.322, 6.369, 4.999], [1.092, 5.014, 9.086], [10.33, 1.193, 4.159], [4.378, 4.479, 3.479], [5.598, 0.878, 7.941], [5.927, 9.52, 2.831], [9.838, 3.396, 5.326], [2.954, 1.343, 8.299], [9.312, 6.16, 8.531], [10.155, 0.73, 10.353], [4.357, 1.576, 5.256], [2.495, 10.366, 6.307], [8.702, 10.144, 5.433], [6.535, 1.285, 1.579], [8.877, 9.5, 8.745], [4.588, 1.136, 10.342], [1.265, 7.363, 5.1], [7.823, 1.987, 4.48], [8.364, 10.541, 2.839], [1.437, 2.749, 10.337], [7.211, 3.121, 7.233], [7.343, 6.879, 1.564], [1.572, 0.8, 1.468], [7.508, 4.623, 5.137], [3.125, 4.676, 0.228], [9.323, 7.802, 4.304], [2.371, 0.481, 3.937], [6.895, 8.354, 5.28], [8.766, 3.996, 2.941], [4.347, 8.682, 4.71], [4.511, 3.262, 8.83], [2.501, 7.008, 7.528], [2.056, 7.345, 10.343], [10.358, 5.709, 3.334], [5.053, 5.75, 9.445], [8.618, 1.296, 8.261], [0.427, 8.133, 8.406], [5.128, 4.094, 6.047], [10.104, 2.703, 1.51], [6.777, 5.706, 7.486], [2.883, 5.384, 5.509], [9.195, 7.712, 10.347], [9.663, 3.623, 8.086], [5.237, 7.714, 7.302], [0.675, 4.94, 1.16], [6.797, 7.613, 9.451], [7.713, 3.189, 9.917], [5.307, 3.548, 0.746], [0.504, 5.416, 6.657], [4.305, 7.248, 2.394], [3.449, 9.611, 2.202], [7.329, 9.427, 0.642], [4.015, 1.688, 2.23], [1.748, 2.273, 5.664], [0.926, 7.937, 2.536]], "Si": [[5.138, 1.946, 1.043], [8.809, 0.665, 4.238], [4.357, 5.055, 4.956], [2.832, 0.543, 2.403], [10.447, 4.192, 2.453], [5.433, 7.826, 5.67], [1.947, 7.856, 8.857], [7.034, 10.299, 1.954], [4.482, 1.609, 8.769], [8.27, 2.882, 8.497], [4.55, 4.324, 10.03], [10.362, 5.06, 8.083], [1.554, 4.361, 10.457], [0.514, 2.56, 4.679], [7.662, 7.825, 0.321], [5.932, 6.704, 8.439], [9.747, 0.29, 8.839], [0.252, 7.217, 3.765], [6.637, 4.441, 6.523], [0.521, 1.738, 0.656], [4.552, 8.685, 3.019], [8.467, 3.511, 4.479], [9.398, 7.849, 8.576], [2.128, 0.033, 7.891], [8.495, 8.521, 5.54], [2.872, 1.113, 5.368], [1.785, 6.294, 6.263]]}}, "structure_relaxed_by_dft": {"cubic_cell_side_angstrom": 10.513, "positions_angstrom": {"Li": [[4.651, 2.654, 3.793], [0.336, 7.196, 0.751], [2.515, 8.03, 1.408], [7.049, 10.38, 8.52], [5.751, 6.044, 2.327], [5.923, 1.623, 6.284], [8.377, 6.257, 3.031], [3.325, 5.459, 2.179], [8.13, 2.86, 1.073], [2.277, 9.025, 4.877]], "O": [[0.535, 0.323, 7.919], [2.64, 9.289, 8.717], [1.037, 3.432, 3.39], [8.792, 7.849, 6.926], [5.289, 6.36, 4.992], [1.088, 4.986, 9.024], [10.316, 1.189, 4.158], [4.397, 4.474, 3.435], [5.588, 0.855, 7.916], [5.913, 9.49, 2.828], [9.81, 3.399, 5.299], [2.941, 1.341, 8.273], [9.243, 6.109, 8.517], [10.099, 0.722, 10.306], [4.384, 1.552, 5.238], [2.498, 10.316, 6.286], [8.694, 10.105, 5.436], [6.529, 1.296, 1.587], [8.835, 9.44, 8.713], [4.574, 1.134, 10.31], [1.246, 7.363, 5.087], [7.797, 1.976, 4.468], [8.358, 10.487, 2.836], [1.422, 2.736, 10.288], [7.165, 3.103, 7.189], [7.3, 6.841, 1.571], [1.558, 0.79, 1.462], [7.464, 4.615, 5.105], [3.114, 4.65, 0.227], [9.264, 7.769, 4.277], [2.374, 0.473, 3.927], [6.855, 8.351, 5.26], [8.724, 4.004, 2.922], [4.308, 8.667, 4.685], [4.509, 3.255, 8.789], [2.507, 6.96, 7.493], [2.051, 7.275, 10.307], [10.331, 5.689, 3.326], [5.024, 5.75, 9.41], [8.551, 1.272, 8.221], [0.427, 8.068, 8.357], [5.079, 4.079, 6.015], [10.054, 2.692, 1.516], [6.732, 5.692, 7.446], [2.841, 5.36, 5.438], [9.178, 7.672, 10.326], [9.615, 3.582, 8.044], [5.206, 7.719, 7.285], [0.662, 4.931, 1.142], [6.796, 7.59, 9.409], [7.652, 3.182, 9.875], [5.302, 3.553, 0.754], [0.474, 5.405, 6.616], [4.279, 7.213, 2.378], [3.445, 9.579, 2.167], [7.309, 9.395, 0.636], [4.001, 1.696, 2.227], [1.776, 2.279, 5.654], [0.924, 7.938, 2.527]], "Si": [[5.129, 1.951, 1.046], [8.795, 0.66, 4.234], [4.329, 5.047, 4.917], [2.824, 0.546, 2.39], [10.411, 4.184, 2.439], [5.393, 7.822, 5.651], [1.945, 7.802, 8.823], [7.023, 10.264, 1.954], [4.472, 1.601, 8.734], [8.214, 2.858, 8.458], [4.544, 4.317, 9.991], [10.303, 5.026, 8.041], [1.546, 4.348, 10.402], [0.54, 2.562, 4.669], [7.64, 7.787, 0.331], [5.906, 6.698, 8.405], [9.694, 0.28, 8.793], [0.242, 7.206, 3.749], [6.588, 4.426, 6.487], [0.507, 1.726, 0.652], [4.538, 8.652, 2.999], [8.435, 3.505, 4.459], [9.352, 7.796, 8.55], [2.119, 0.028, 7.864], [8.454, 8.485, 5.525], [2.892, 1.106, 5.355], [1.766, 6.272, 6.225]]}}, "run_times": ["melt and quench on the learned potential PET-MAD-S 1.6 (with VASP's single points, to correct its pressure), 6 runs (96 to 102 atoms): 6,478 to 9,008 s each on 4 vCPUs (AMD EPYC).", "r²SCAN+rVV10 relaxation in VASP, 6 runs (96 to 102 atoms): 179 to 558 s each on 16 vCPUs (AMD EPYC, Intel Xeon).", "r²SCAN response to a field in VASP, 4 runs (96 to 102 atoms): 753 to 1,499 s each on 16 vCPUs (AMD EPYC, Intel Xeon).", "r²SCAN+rVV10 force constants in VASP, 4 runs (96 to 102 atoms): 387 to 514 s each on 16 vCPUs (AMD EPYC, Intel Xeon).", "r²SCAN+rVV10 elastic constants in VASP, 6 runs (96 to 102 atoms): 583 to 1,127 s each on 16 vCPUs (AMD EPYC, Intel Xeon).", "HSE06 levels in VASP, 4 runs (96 to 102 atoms): 134 to 450 s each on 16 vCPUs (AMD EPYC, Intel Xeon).", "r²SCAN optical spectrum in VASP, 4 runs (96 to 102 atoms): 313 to 894 s each on 16 vCPUs (AMD EPYC, Intel Xeon).", "r²SCAN response to a field in VASP (again, by damped steps, as the Born charges had missed their sum rule) (102 atoms): 2,359 s on 16 vCPUs (AMD EPYC)."]}